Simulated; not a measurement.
{"material": "amorphous Ga₀.₅Si₀.₅O₁.₅N₀.₁₇ on Si", "family": "amorphous insulators on silicon, germanium and other cubic channels", "design": {"channel": "Si", "host": "Si", "guest": "Ga", "share": 0.5, "nitrogen": 0.1}, "what": "one periodic stack of amorphous Ga₀.₅Si₀.₅O₁.₅N₀.₁₇ and Si(001), with two interfaces", "formula": "Ga25N9O90Si113", "method": "A stack is periodic, with two abrupt interfaces on Si(001), and has no native oxide, interlayer, hydrogen or fixed charge. The insulator has just enough extra anions to take the electrons of the faces' cut bonds. The insulator was melted and quenched between the faces by the learned potential PET-MAD, with every mass set to 25 u, under restraints that keep the channel whole, its back bonds free of anions, the anions apart and the film unpolarised. Then r²SCAN relaxed it for up to about eight steps at one k-point, with the channel's inner planes held, and lined up the two sides by the potentials at their atoms. The insulator's edges are medians over 6 cells of the glass alone, which PET-MAD quenched and r²SCAN relaxed. They are from PBE0 with 1/ε∞ of exact exchange, in one snapshot of PET-MAD's zero-point and 300 K vibrations. The channel's edges are HSE06's at r²SCAN's lattice, with the valence edge raised as spin–orbit coupling raises r²SCAN's. The code is our DFT code, but for the channel's lattice and spin–orbit shift and the glass's ε∞, which are VASP's.", "check_against_measurements": {"summary": "This method failed its check, against internal photoemission from one group on 12 channels and photoemission from seven groups on silicon. Between channels, a change in the insulator's conduction edge over the channel's valence edge was 0.68 eV off (root mean square), where 0.5 was allowed and predicting no change gives 0.70. A change of insulator was 0.69 eV off for electrons, against 0.64, and 0.87 for holes, against 0.92. Without silica, both were about twice as far off as predicting no change. Against internal photoemission, the conduction edges of insulators other than silica lay 0.5 eV too low on silicon, on average, and 0.5 eV too high on germanium. Barriers for holes were 0.7 eV too high on average, and Al₂O₃'s and HfO₂'s on silicon 0.9 to 2.3 eV too high. Nine of the alloy channels weren't compared, SiGe among them. The channel's gap, which the barrier for electrons subtracts, is unchecked, as are the density, the permittivity and the bonds.", "properties": {}}, "caveats": ["The potential feels no long-range field, and it sets where the ions near the interface end up, and so the interface's dipole. Melting eight pairs again in r²SCAN moved their mean barriers by up to 0.7 eV, and the standard errors leave that out.", "A stack has a gap if r²SCAN gives it over 0.3 eV at its one k-point. The others are averaged in, and the mean is unsound if they are the majority.", "By our own rule, a cell is partly crystallised if its cations' strongest Bragg peak is over half a perfect crystal's. Glassy ones have 0.15 to 0.4 of it, and some lie between.", "The hybrid's gaps of these glasses can miss those of real films by about 2 eV either way. Silica's is 9.9 eV against a measured 8.9 (Afanas'ev and Stesmans, 2000)."], "against_photoemission": "This very pair wasn't compared. In the check's Si₀.₆Hf₀.₄O₂ on Si, the insulator's conduction edge over the channel's valence edge is 0.28 eV above one group's measured value, and the barrier for holes is 1.22 eV above one group's measured value. In the check's SiO₂ on Si, the insulator's conduction edge over the channel's valence edge is 0.11 eV below the median of 3 series of measurements (whose values span 0.2 eV), and the barrier for holes is 1.13 eV above the median of 5 series of measurements (whose values span 0.5 eV). Nitrogen moves the valence edge, and this design may miss by another amount.", "this_stack": {"electron_barrier_ev": 0.336, "hole_barrier_ev": 4.913, "r2scan_gap_at_one_k_point_ev": 0.198}, "mean_of_all_stacks": {"electron_barrier_ev": 0.881, "hole_barrier_ev": 4.36, "percent_with_a_gap": 60.0}, "partly_crystallised": false, "strongest_bragg_peak_of_the_cations": 0.167, "mean_atom_of_the_channel_faces": {"bonds_to_insulator_anions": 2.0, "bonds_to_insulator_cations": 0.062, "bonds_along_the_face": 0.0, "share_with_under_four_bonds": 0.0}, "largest_force_left_ev_angstrom": 0.088, "quench_ps": 13.8, "structure_from_learned_potential": {"lattice_angstrom": [[10.88, 0.0, 0.0], [0.0, 10.88, 0.0], [0.0, 0.0, 33.333]], "sites_fractional": [["Si", 0.9769, 0.9776, 0.4063], ["Si", 0.2655, 0.2773, 0.4055], ["Si", 0.9927, 0.4563, 0.4132], ["Si", 0.2705, 0.7769, 0.4116], ["Si", 0.4804, 0.9817, 0.4089], ["Si", 0.7818, 0.27, 0.4066], ["Si", 0.4755, 0.4784, 0.4055], ["Si", 0.7721, 0.7642, 0.4161], ["Si", 0.1272, 0.3789, 0.3638], ["Si", 0.3759, 0.127, 0.3688], ["Si", 0.1286, 0.8756, 0.3684], ["Si", 0.3699, 0.6283, 0.3687], ["Si", 0.6336, 0.3801, 0.3678], ["Si", 0.8709, 0.1195, 0.3651], ["Si", 0.6262, 0.8676, 0.3704], ["Si", 0.8759, 0.6116, 0.3755], ["Si", 0.9995, 0.2477, 0.3261], ["Si", 0.2506, 0.002, 0.3271], ["Si", 0.9993, 0.7434, 0.3302], ["Si", 0.251, 0.5058, 0.3254], ["Si", 0.5051, 0.2503, 0.3277], ["Si", 0.7442, 0.9947, 0.3264], ["Si", 0.5005, 0.7479, 0.3277], ["Si", 0.7531, 0.5056, 0.3274], ["Si", 0.125, 0.125, 0.2856], ["Si", 0.375, 0.375, 0.2856], ["Si", 0.125, 0.625, 0.2856], ["Si", 0.375, 0.875, 0.2856], ["Si", 0.625, 0.125, 0.2856], ["Si", 0.875, 0.375, 0.2856], ["Si", 0.625, 0.625, 0.2856], ["Si", 0.875, 0.875, 0.2856], ["Si", 0.0, 0.0, 0.2448], ["Si", 0.25, 0.25, 0.2448], ["Si", 0.0, 0.5, 0.2448], ["Si", 0.25, 0.75, 0.2448], ["Si", 0.5, 0.0, 0.2448], ["Si", 0.75, 0.25, 0.2448], ["Si", 0.5, 0.5, 0.2448], ["Si", 0.75, 0.75, 0.2448], ["Si", 0.125, 0.375, 0.204], ["Si", 0.375, 0.125, 0.204], ["Si", 0.125, 0.875, 0.204], ["Si", 0.375, 0.625, 0.204], ["Si", 0.625, 0.375, 0.204], ["Si", 0.875, 0.125, 0.204], ["Si", 0.625, 0.875, 0.204], ["Si", 0.875, 0.625, 0.204], ["Si", 0.0, 0.25, 0.1632], ["Si", 0.25, 0.0, 0.1632], ["Si", 0.0, 0.75, 0.1632], ["Si", 0.25, 0.5, 0.1632], ["Si", 0.5, 0.25, 0.1632], ["Si", 0.75, 0.0, 0.1632], ["Si", 0.5, 0.75, 0.1632], ["Si", 0.75, 0.5, 0.1632], ["Si", 0.125, 0.125, 0.1224], ["Si", 0.375, 0.375, 0.1224], ["Si", 0.125, 0.625, 0.1224], ["Si", 0.375, 0.875, 0.1224], ["Si", 0.625, 0.125, 0.1224], ["Si", 0.875, 0.375, 0.1224], ["Si", 0.625, 0.625, 0.1224], ["Si", 0.875, 0.875, 0.1224], ["Si", 0.9967, 0.002, 0.0821], ["Si", 0.2499, 0.2555, 0.0809], ["Si", 0.0021, 0.4932, 0.0799], ["Si", 0.2514, 0.7468, 0.0834], ["Si", 0.4988, 0.0039, 0.0827], ["Si", 0.7557, 0.2496, 0.0794], ["Si", 0.4999, 0.5027, 0.0791], ["Si", 0.7455, 0.7524, 0.0815], ["Si", 0.1293, 0.3688, 0.0349], ["Si", 0.3832, 0.1373, 0.042], ["Si", 0.1234, 0.8718, 0.0457], ["Si", 0.37, 0.6306, 0.0385], ["Si", 0.6272, 0.3756, 0.0387], ["Si", 0.8886, 0.1261, 0.0363], ["Si", 0.6166, 0.8773, 0.0411], ["Si", 0.8736, 0.6266, 0.0431], ["Si", 0.0548, 0.205, 0.9917], ["Si", 0.2534, 0.0005, 0.0106], ["Si", 0.0183, 0.7321, 0.0045], ["Si", 0.2258, 0.5272, 0.9966], ["Si", 0.5259, 0.2344, 0.9955], ["Si", 0.7291, 0.0198, 0.0038], ["Si", 0.4543, 0.7956, 0.0005], ["Si", 0.7695, 0.4895, 0.0009], ["O", 0.4591, 0.7837, 0.5939], ["O", 0.4995, 0.2716, 0.9502], ["O", 0.2563, 0.7457, 0.7993], ["Ga", 0.1718, 0.0801, 0.7364], ["Si", 0.3371, 0.4855, 0.6327], ["O", 0.8526, 0.343, 0.9047], ["O", 0.8692, 0.0218, 0.6459], ["O", 0.2316, 0.9419, 0.8663], ["O", 0.5309, 0.6173, 0.5228], ["O", 0.1953, 0.182, 0.5671], ["Ga", 0.8837, 0.6214, 0.7905], ["O", 0.7836, 0.7202, 0.8226], ["Ga", 0.6281, 0.6851, 0.8393], ["O", 0.8953, 0.5827, 0.7], ["Si", 0.3164, 0.8395, 0.5723], ["O", 0.2732, 0.488, 0.9518], ["Ga", 0.889, 0.8401, 0.846], ["O", 0.6329, 0.9978, 0.7803], ["O", 0.1384, 0.9175, 0.7472], ["O", 0.7639, 0.9671, 0.9601], ["N", 0.0083, 0.9363, 0.817], ["O", 0.9926, 0.3029, 0.5851], ["O", 0.027, 0.2333, 0.8618], ["O", 0.4505, 0.394, 0.5064], ["O", 0.425, 0.2479, 0.5704], ["Si", 0.6899, 0.2582, 0.6856], ["O", 0.6403, 0.9925, 0.6161], ["O", 0.2595, 0.8173, 0.6856], ["Si", 0.7813, 0.775, 0.5165], ["O", 0.6861, 0.2317, 0.4427], ["O", 0.5881, 0.6769, 0.8907], ["O", 0.8918, 0.4216, 0.9787], ["O", 0.9134, 0.4543, 0.5145], ["O", 0.2203, 0.8346, 0.6094], ["O", 0.4313, 0.9954, 0.8236], ["Si", 0.7682, 0.0075, 0.913], ["O", 0.3977, 0.9715, 0.5633], ["Ga", 0.157, 0.8319, 0.8348], ["O", 0.3768, 0.6313, 0.7429], ["O", 0.5009, 0.7422, 0.9578], ["N", 0.8949, 0.9777, 0.7426], ["O", 0.9761, 0.7434, 0.7684], ["O", 0.1386, 0.6138, 0.7198], ["O", 0.1863, 0.2393, 0.444], ["O", 0.9275, 0.3763, 0.7444], ["O", 0.8015, 0.1271, 0.5748], ["Si", 0.4583, 0.4081, 0.8435], ["N", 0.8032, 0.867, 0.8921], ["Ga", 0.3863, 0.2429, 0.6848], ["O", 0.8839, 0.8634, 0.4148], ["O", 0.1298, 0.3791, 0.5217], ["O", 0.5853, 0.1962, 0.5139], ["Si", 0.7833, 0.4989, 0.532], ["Ga", 0.5299, 0.2001, 0.9005], ["O", 0.8888, 0.0949, 0.9056], ["Ga", 0.5616, 0.9114, 0.5777], ["O", 0.0807, 0.6272, 0.5214], ["O", 0.1974, 0.3796, 0.7451], ["O", 0.4136, 0.902, 0.7507], ["Si", 0.8439, 0.4656, 0.9328], ["Ga", 0.4541, 0.6281, 0.5694], ["O", 0.3903, 0.3502, 0.8045], ["Ga", 0.9089, 0.0664, 0.6957], ["O", 0.7637, 0.5333, 0.7635], ["Ga", 0.6291, 0.8963, 0.4767], ["Ga", 0.4048, 0.6588, 0.7964], ["O", 0.3174, 0.1691, 0.7303], ["N", 0.0069, 0.039, 0.4516], ["O", 0.4601, 0.5109, 0.6073], ["Si", 0.5042, 0.9262, 0.7879], ["Si", 0.0378, 0.5859, 0.6846], ["Ga", 0.2772, 0.0541, 0.5304], ["Si", 0.4695, 0.7419, 0.9103], ["O", 0.7187, 0.5257, 0.9545], ["O", 0.3785, 0.8775, 0.422], ["O", 0.8735, 0.1873, 0.8003], ["O", 0.5216, 0.5419, 0.4472], ["O", 0.7347, 0.3979, 0.6945], ["Ga", 0.7717, 0.0762, 0.7656], ["O", 0.0644, 0.5032, 0.4539], ["Si", 0.2021, 0.7465, 0.6483], ["Ga", 0.0226, 0.1115, 0.8235], ["O", 0.2732, 0.615, 0.6412], ["O", 0.0296, 0.7247, 0.8564], ["O", 0.1568, 0.0926, 0.9867], ["Si", 0.6416, 0.1322, 0.4743], ["Si", 0.3022, 0.2481, 0.5978], ["N", 0.5422, 0.0239, 0.4547], ["O", 0.3489, 0.1674, 0.5004], ["Ga", 0.0263, 0.2089, 0.4539], ["O", 0.1434, 0.5298, 0.8847], ["O", 0.311, 0.7083, 0.5464], ["Si", 0.0735, 0.2642, 0.5474], ["N", 0.907, 0.5841, 0.9069], ["Ga", 0.1897, 0.7421, 0.5069], ["O", 0.6512, 0.0822, 0.8983], ["Ga", 0.2837, 0.7966, 0.739], ["Si", 0.0513, 0.4958, 0.5027], ["Si", 0.9516, 0.2282, 0.9044], ["O", 0.3533, 0.4226, 0.6788], ["O", 0.951, 0.796, 0.9671], ["O", 0.7352, 0.2214, 0.6392], ["O", 0.6873, 0.4601, 0.4971], ["O", 0.5622, 0.323, 0.8625], ["Si", 0.7609, 0.0771, 0.6183], ["O", 0.0649, 0.4425, 0.6714], ["Si", 0.824, 0.4746, 0.724], ["Ga", 0.0637, 0.3325, 0.7122], ["O", 0.0576, 0.1625, 0.7033], ["Ga", 0.2804, 0.2669, 0.7774], ["O", 0.0336, 0.2438, 0.9448], ["O", 0.7904, 0.6469, 0.5401], ["O", 0.6297, 0.1274, 0.9953], ["O", 0.5051, 0.5481, 0.8248], ["Ga", 0.274, 0.5153, 0.7213], ["N", 0.9613, 0.5026, 0.8247], ["O", 0.2179, 0.7338, 0.4544], ["O", 0.7696, 0.1664, 0.7152], ["O", 0.3761, 0.3722, 0.4184], ["O", 0.1198, 0.6316, 0.9887], ["O", 0.3496, 0.9014, 0.9888], ["N", 0.7292, 0.762, 0.4667], ["O", 0.2069, 0.9008, 0.5334], ["Ga", 0.9191, 0.013, 0.4987], ["O", 0.6525, 0.8548, 0.5333], ["O", 0.9, 0.8626, 0.5225], ["O", 0.3589, 0.4369, 0.8786], ["O", 0.341, 0.6664, 0.9016], ["N", 0.9148, 0.3259, 0.4291], ["O", 0.3228, 0.1774, 0.6393], ["Ga", 0.918, 0.3517, 0.8045], ["O", 0.0078, 0.1715, 0.5148], ["O", 0.5293, 0.7794, 0.8051], ["Ga", 0.8272, 0.2892, 0.5859], ["Si", 0.5456, 0.5026, 0.4932], ["O", 0.2563, 0.3869, 0.6069], ["O", 0.0588, 0.6978, 0.6527], ["Si", 0.279, 0.5302, 0.905], ["O", 0.5482, 0.2385, 0.6922], ["O", 0.1519, 0.1571, 0.7881], ["Si", 0.9965, 0.8885, 0.7658], ["Si", 0.0113, 0.5751, 0.8681], ["O", 0.7517, 0.0405, 0.4883], ["O", 0.3876, 0.1165, 0.8898], ["Si", 0.3749, 0.9855, 0.8691], ["Ga", 0.8681, 0.745, 0.9241], ["O", 0.7502, 0.4275, 0.5731], ["Si", 0.4501, 0.2541, 0.5221], ["O", 0.451, 0.8777, 0.8928]]}, "structure_after_r2scan": {"lattice_angstrom": [[10.88, 0.0, 0.0], [0.0, 10.88, 0.0], [0.0, 0.0, 33.333]], "sites_fractional": [["Si", 0.9775, 0.9758, 0.4047], ["Si", 0.2655, 0.2759, 0.405], ["Si", 0.9923, 0.4557, 0.4119], ["Si", 0.271, 0.7752, 0.4104], ["Si", 0.4795, 0.9799, 0.4077], ["Si", 0.7793, 0.2685, 0.4058], ["Si", 0.4751, 0.4769, 0.405], ["Si", 0.7715, 0.7648, 0.4143], ["Si", 0.1275, 0.378, 0.3635], ["Si", 0.3753, 0.126, 0.3687], ["Si", 0.1289, 0.8745, 0.3678], ["Si", 0.3701, 0.6265, 0.3684], ["Si", 0.6336, 0.3806, 0.3675], ["Si", 0.8694, 0.1181, 0.365], ["Si", 0.6257, 0.8675, 0.3698], ["Si", 0.8754, 0.6109, 0.3753], ["Si", 0.9985, 0.2474, 0.3258], ["Si", 0.2509, 0.0013, 0.3266], ["Si", 0.9988, 0.743, 0.3296], ["Si", 0.2507, 0.5047, 0.325], ["Si", 0.5043, 0.2499, 0.3276], ["Si", 0.7439, 0.9941, 0.3259], ["Si", 0.4998, 0.7473, 0.3272], ["Si", 0.7531, 0.5052, 0.3268], ["Si", 0.125, 0.125, 0.2856], ["Si", 0.375, 0.375, 0.2856], ["Si", 0.125, 0.625, 0.2856], ["Si", 0.375, 0.875, 0.2856], ["Si", 0.625, 0.125, 0.2856], ["Si", 0.875, 0.375, 0.2856], ["Si", 0.625, 0.625, 0.2856], ["Si", 0.875, 0.875, 0.2856], ["Si", 0.0, 0.0, 0.2448], ["Si", 0.25, 0.25, 0.2448], ["Si", 0.0, 0.5, 0.2448], ["Si", 0.25, 0.75, 0.2448], ["Si", 0.5, 0.0, 0.2448], ["Si", 0.75, 0.25, 0.2448], ["Si", 0.5, 0.5, 0.2448], ["Si", 0.75, 0.75, 0.2448], ["Si", 0.125, 0.375, 0.204], ["Si", 0.375, 0.125, 0.204], ["Si", 0.125, 0.875, 0.204], ["Si", 0.375, 0.625, 0.204], ["Si", 0.625, 0.375, 0.204], ["Si", 0.875, 0.125, 0.204], ["Si", 0.625, 0.875, 0.204], ["Si", 0.875, 0.625, 0.204], ["Si", 0.0, 0.25, 0.1632], ["Si", 0.25, 0.0, 0.1632], ["Si", 0.0, 0.75, 0.1632], ["Si", 0.25, 0.5, 0.1632], ["Si", 0.5, 0.25, 0.1632], ["Si", 0.75, 0.0, 0.1632], ["Si", 0.5, 0.75, 0.1632], ["Si", 0.75, 0.5, 0.1632], ["Si", 0.125, 0.125, 0.1224], ["Si", 0.375, 0.375, 0.1224], ["Si", 0.125, 0.625, 0.1224], ["Si", 0.375, 0.875, 0.1224], ["Si", 0.625, 0.125, 0.1224], ["Si", 0.875, 0.375, 0.1224], ["Si", 0.625, 0.625, 0.1224], ["Si", 0.875, 0.875, 0.1224], ["Si", 0.9964, 0.0016, 0.0821], ["Si", 0.2493, 0.2555, 0.0807], ["Si", 0.0012, 0.4925, 0.0799], ["Si", 0.2498, 0.7476, 0.0831], ["Si", 0.4987, 0.0036, 0.0825], ["Si", 0.7547, 0.25, 0.0795], ["Si", 0.4984, 0.5039, 0.0793], ["Si", 0.744, 0.7534, 0.0814], ["Si", 0.1261, 0.3672, 0.0342], ["Si", 0.3807, 0.1353, 0.0419], ["Si", 0.1207, 0.8714, 0.0451], ["Si", 0.3679, 0.6305, 0.038], ["Si", 0.6234, 0.3748, 0.0388], ["Si", 0.8861, 0.1252, 0.0364], ["Si", 0.6147, 0.8766, 0.0398], ["Si", 0.8718, 0.6264, 0.0434], ["Si", 0.0498, 0.2018, 0.9913], ["Si", 0.2498, 0.0009, 0.0102], ["Si", 0.0155, 0.7307, 0.0044], ["Si", 0.2214, 0.5273, 0.9971], ["Si", 0.5221, 0.2326, 0.9962], ["Si", 0.727, 0.0219, 0.0037], ["Si", 0.4487, 0.797, 0.0001], ["Si", 0.7661, 0.4889, 0.0023], ["O", 0.4575, 0.7763, 0.5935], ["O", 0.4895, 0.2698, 0.9507], ["O", 0.2456, 0.7428, 0.7997], ["Ga", 0.1569, 0.0743, 0.7375], ["Si", 0.3327, 0.4791, 0.6336], ["O", 0.8405, 0.3423, 0.9048], ["O", 0.8604, 0.0264, 0.6462], ["O", 0.2178, 0.9456, 0.8644], ["O", 0.5333, 0.6105, 0.5238], ["O", 0.1958, 0.1762, 0.5665], ["Ga", 0.873, 0.6143, 0.7913], ["O", 0.7725, 0.7144, 0.8229], ["Ga", 0.6159, 0.6805, 0.8387], ["O", 0.8851, 0.5711, 0.6985], ["Si", 0.3148, 0.8315, 0.5719], ["O", 0.2683, 0.4841, 0.9521], ["Ga", 0.8782, 0.8318, 0.847], ["O", 0.622, 0.991, 0.7798], ["O", 0.127, 0.9113, 0.748], ["O", 0.7687, 0.9728, 0.9597], ["N", 0.9967, 0.9284, 0.8175], ["O", 0.9936, 0.2956, 0.5841], ["O", 0.0097, 0.2399, 0.8588], ["O", 0.4516, 0.3898, 0.5066], ["O", 0.4243, 0.2443, 0.5704], ["Si", 0.6738, 0.2514, 0.6884], ["O", 0.6357, 0.9845, 0.616], ["O", 0.2432, 0.8115, 0.6859], ["Si", 0.7805, 0.7733, 0.5144], ["O", 0.6832, 0.2323, 0.4423], ["O", 0.5756, 0.675, 0.8897], ["O", 0.8846, 0.4177, 0.9785], ["O", 0.9143, 0.4484, 0.5138], ["O", 0.2181, 0.824, 0.609], ["O", 0.4178, 0.9916, 0.8218], ["Si", 0.7602, 0.0057, 0.9124], ["O", 0.3965, 0.964, 0.5632], ["Ga", 0.1455, 0.8276, 0.8355], ["O", 0.3621, 0.6269, 0.7433], ["O", 0.4932, 0.7447, 0.9567], ["N", 0.8856, 0.9733, 0.7433], ["O", 0.9643, 0.7366, 0.7684], ["O", 0.1256, 0.6036, 0.7192], ["O", 0.1867, 0.2416, 0.4443], ["O", 0.9181, 0.3718, 0.7464], ["O", 0.7886, 0.1295, 0.5761], ["Si", 0.4465, 0.4031, 0.8437], ["N", 0.7932, 0.8633, 0.8925], ["Ga", 0.3748, 0.235, 0.6857], ["O", 0.8841, 0.8631, 0.4154], ["O", 0.1315, 0.3745, 0.5215], ["O", 0.5858, 0.1923, 0.5138], ["Si", 0.7841, 0.4981, 0.5297], ["Ga", 0.5197, 0.1969, 0.9018], ["O", 0.8778, 0.0937, 0.8989], ["Ga", 0.5605, 0.9033, 0.577], ["O", 0.0829, 0.6208, 0.5211], ["O", 0.1872, 0.3737, 0.7458], ["O", 0.403, 0.8974, 0.7494], ["Si", 0.8346, 0.465, 0.9337], ["Ga", 0.4517, 0.6202, 0.5694], ["O", 0.3791, 0.3452, 0.8043], ["Ga", 0.8964, 0.063, 0.6965], ["O", 0.7531, 0.5331, 0.763], ["Ga", 0.627, 0.8944, 0.4753], ["Ga", 0.3923, 0.6539, 0.7967], ["O", 0.3023, 0.1618, 0.7309], ["N", 0.0109, 0.038, 0.45], ["O", 0.4559, 0.5066, 0.6087], ["Si", 0.4926, 0.9208, 0.787], ["Si", 0.0275, 0.5748, 0.6834], ["Ga", 0.2793, 0.0469, 0.5298], ["Si", 0.4576, 0.7404, 0.9099], ["O", 0.7126, 0.5284, 0.9559], ["O", 0.3796, 0.8745, 0.4218], ["O", 0.8621, 0.1792, 0.8012], ["O", 0.5167, 0.5412, 0.4474], ["O", 0.7221, 0.39, 0.6969], ["Ga", 0.7615, 0.0704, 0.7667], ["O", 0.0646, 0.4993, 0.4533], ["Si", 0.1939, 0.7378, 0.6479], ["Ga", 0.0097, 0.1024, 0.8245], ["O", 0.2691, 0.6078, 0.6434], ["O", 0.0206, 0.7197, 0.8564], ["O", 0.1537, 0.0918, 0.9851], ["Si", 0.6412, 0.1302, 0.4734], ["Si", 0.3007, 0.2429, 0.5973], ["N", 0.5412, 0.023, 0.4538], ["O", 0.3493, 0.1626, 0.5007], ["Ga", 0.0262, 0.2077, 0.4513], ["O", 0.132, 0.5255, 0.8862], ["O", 0.3099, 0.7003, 0.5459], ["Si", 0.0747, 0.258, 0.5461], ["N", 0.8948, 0.5827, 0.9069], ["Ga", 0.1902, 0.7358, 0.5057], ["O", 0.64, 0.0776, 0.8988], ["Ga", 0.273, 0.7924, 0.739], ["Si", 0.0527, 0.4902, 0.5018], ["Si", 0.9386, 0.2277, 0.9035], ["O", 0.3448, 0.4147, 0.6796], ["O", 0.9455, 0.7935, 0.9669], ["O", 0.7096, 0.2135, 0.6424], ["O", 0.6883, 0.4584, 0.495], ["O", 0.5508, 0.3189, 0.8627], ["Si", 0.7476, 0.08, 0.6197], ["O", 0.056, 0.4309, 0.6711], ["Si", 0.8144, 0.4675, 0.7251], ["Ga", 0.0516, 0.3276, 0.7138], ["O", 0.045, 0.1581, 0.7045], ["Ga", 0.2686, 0.26, 0.7782], ["O", 0.0219, 0.2349, 0.9433], ["O", 0.7932, 0.645, 0.5379], ["O", 0.6286, 0.1284, 0.9923], ["O", 0.4938, 0.5426, 0.8242], ["Ga", 0.2629, 0.5089, 0.7213], ["N", 0.9503, 0.4981, 0.8258], ["O", 0.2167, 0.7318, 0.4533], ["O", 0.7571, 0.1596, 0.717], ["O", 0.3773, 0.3696, 0.418], ["O", 0.1157, 0.6308, 0.987], ["O", 0.3451, 0.9026, 0.9873], ["N", 0.7256, 0.7605, 0.4651], ["O", 0.2082, 0.8942, 0.5331], ["Ga", 0.9198, 0.0092, 0.4955], ["O", 0.6517, 0.8514, 0.5324], ["O", 0.8994, 0.8604, 0.5202], ["O", 0.3451, 0.434, 0.8775], ["O", 0.3299, 0.6631, 0.9013], ["N", 0.9133, 0.325, 0.4274], ["O", 0.3202, 0.1716, 0.639], ["Ga", 0.9157, 0.3405, 0.8104], ["O", 0.0056, 0.1679, 0.5142], ["O", 0.5174, 0.7744, 0.8041], ["Ga", 0.8298, 0.2877, 0.5799], ["Si", 0.5454, 0.499, 0.4926], ["O", 0.2536, 0.3812, 0.607], ["O", 0.0516, 0.6848, 0.6509], ["Si", 0.2691, 0.5266, 0.9057], ["O", 0.5332, 0.2344, 0.6987], ["O", 0.1375, 0.1524, 0.7888], ["Si", 0.9849, 0.8814, 0.7664], ["Si", 0.0011, 0.5714, 0.8693], ["O", 0.7523, 0.0397, 0.4872], ["O", 0.3784, 0.1156, 0.888], ["Si", 0.3629, 0.9844, 0.8677], ["Ga", 0.8549, 0.742, 0.9261], ["O", 0.7502, 0.4262, 0.571], ["Si", 0.4508, 0.2497, 0.522], ["O", 0.436, 0.8738, 0.8904]]}, "definitions": "The barrier for holes is the channel's valence edge less the insulator's, and that for electrons is the insulator's conduction edge less the channel's. By our own rule, the glass's valence edge passes over one filled level for every 20 anions, which in oxides usually puts it 0.2 to 0.7 eV under the highest, and with nitrogen can put it further. Its conduction edge passes over up to as many empty levels that are spread over fewer than ten atoms.", "run_times": ["r²SCAN and HSE06 on the channel's crystal in our DFT code (8 atoms): 26 s on 16 vCPUs (Intel Xeon).", "melt, quench and vibrations of the glass with PET-MAD, 6 runs (123 atoms): 1,172 to 3,433 s each on 4 vCPUs (AMD EPYC, Intel Xeon).", "r²SCAN relaxation of the glass in our DFT code, 6 runs (123 atoms): 211 to 495 s each on 16 vCPUs (AMD EPYC, Intel Xeon).", "levels of the glass in our DFT code, once with HSE06 and twice with dielectric-dependent PBE0, 6 runs (123 atoms): 395 to 811 s each on 16 vCPUs (AMD EPYC, Intel Xeon).", "melt and quench of the insulator on the channel with PET-MAD, 10 runs (237 atoms): 650 to 1,381 s each on 16 vCPUs (AMD EPYC, Intel Xeon).", "r²SCAN relaxation of the stack in our DFT code, 10 runs (237 atoms): 126 to 229 s each on 16 vCPUs (AMD EPYC, Intel Xeon)."]}